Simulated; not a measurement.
{"formula": "Hf2TiNi2Pd2As4", "space_group": "Pm", "property": "Bader charges", "method": {"name": "r²SCAN, with Bader's analysis of the density", "program": "our DFT code", "known_error": "In our tests on over 100 crystals, our DFT code's and VASP's mean charges of an element differed by 0.01 e in the median, and by about 0.3 e at most, in perchlorates, where our DFT code's match a calculation with all the electrons."}, "notes": ["Sites are numbered by element in the order of the structure's list, and are given only where an element's atoms differ by 0.05 e or more.", "A Bader charge is not an oxidation state: in a salt it's usually smaller, and in an alloy it also counts how the atoms share the space.", "Our own script averages the atoms' charges, and gives any maximum of the density on a bond between two like atoms of a non-metal or metalloid to those atoms.", "Electrons between the atoms, as in an electride, count as an atom's unless the density has a maximum there.", "The values leave out spin–orbit coupling."], "structure": {"cell": {"a": 6.422, "b": 3.801, "c": 7.469, "beta": 91.03}, "sites": [["Hf", "1a", 0, 0, 0], ["Hf", "1b", 0.4389, 0.5, 0.5053], ["Ti", "1a", 0.5085, 0, 0.8797], ["Ni", "1b", 0.3385, 0.5, 0.1335], ["Ni", "1b", 0.821, 0.5, 0.7511], ["Pd", "1a", 0.1209, 0, 0.6224], ["Pd", "1a", 0.606, 0, 0.2571], ["As", "1a", 0.205, 0, 0.3003], ["As", "1a", 0.7269, 0, 0.5843], ["As", "1b", 0.2272, 0.5, 0.8293], ["As", "1b", 0.7164, 0.5, 0.0569]], "relaxed_in": "r²SCAN", "starting_structure": "a calculated one from the Open Quantum Materials Database"}, "values": {"mean_charges_e": {"Hf": 1.74, "Ti": 1.42, "Ni": -0.15, "Pd": -0.46, "As": -0.92}, "charges_of_unlike_sites_e": {"Hf1": 1.69, "Hf2": 1.78, "As1": -0.69, "As2": -0.88, "As3": -1.13, "As4": -0.98}, "mean_basin_volumes_Å3": {"Hf": 13.5, "Ti": 10.4, "Ni": 12.9, "Pd": 18.6, "As": 20.5}}, "ground_state": {"method": "r²SCAN", "program": "our DFT code", "energy_above_hull_meV_per_atom": 24, "magnetic_order": "none"}, "run_times": {"this_property": ["Our DFT code, r²SCAN single point with Bader charges (11 atoms, 480 k-points): 65 s on 16 vCPUs (Intel Xeon)."]}}